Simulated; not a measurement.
{"formula": "YNi4Sn2", "space_group": "I4/mcm", "property": "relaxed structure and formation energy", "method": {"name": "r²SCAN", "program": "dft", "known_error": "On alloys and other crystals with few anions or none in our tests, it missed measured formation enthalpies by 0.05 eV per atom and volumes by 1.5% on average. Its competing phases and elements may have used any of our builds. Put on one zero, their energies agreed within 0.13 meV per atom in nine of ten, but about one magnetic run in fifty ended in another state."}, "notes": ["A learned potential took the relaxation's first steps, and DFT finished it. No distortion of lower symmetry was looked for, except any that an order of spins or orbitals brings, so the crystal may be unstable against one.", "The values with spin–orbit coupling rest on a further run, with no atom moved. All the others leave it out.", "The hull is built from a list of measured and predicted phases of these elements, in the same method. Most of those were relaxed by a learned potential and then loosely by DFT, which in a few left the potential's cell as it was.", "In our tests the cohesive energies of 22 transition metals missed by 0.4 eV per atom on average, and a compound carries its elements' errors in proportion.", "The states at the Fermi level are averaged over about 0.1 eV.", "The formation energy is relative to hcp Y (ferromagnetic in r²SCAN, unlike the real metal; the moments lower that metal by about 40 meV per Y atom), ferromagnetic fcc Ni and grey Sn.", "Our list of phases has no other structure of this formula, so none was compared.", "r²SCAN puts grey tin, the reference for Sn, about 0.1 eV per atom too far below white tin, the metal (against the real difference in Mehl et al., arXiv:2010.07168). So a metal's formation energy can be about 0.1 eV too high for each Sn atom, as our fit to measured intermetallics also finds, with a wide scatter. That changes its energy above the hull only where elemental Sn is a competing phase."], "structure": {"cell": {"a": 7.522, "c": 7.923}, "sites": [["Y", "4a", 0, 0, 0.25], ["Ni", "16l", 0.1387, 0.6387, 0.1661], ["Sn", "8h", 0.3401, 0.8401, 0]], "relaxed_in": "r²SCAN", "before_relaxation": {"source": "a guess, made by putting other elements into another crystal's structure, and relaxing or resizing it with learned potentials", "space_group": "I4/mcm", "cell": {"a": 7.532, "c": 7.907}, "sites": [["Y", "4a", 0, 0, 0.25], ["Ni", "16l", 0.1395, 0.6395, 0.1659], ["Sn", "8h", 0.3409, 0.8409, 0]]}}, "values": {"formation_energy_eV_per_atom": -0.385, "energy_above_hull_meV_per_atom": 5, "cohesive_energy_eV_per_atom": 4.56, "band_gap_eV": 0.0, "states_at_fermi_level_per_eV_per_atom": 0.59, "unenhanced_sommerfeld_coefficient_mJ_per_K2_per_mol_of_atoms": 1.39, "density_g_per_cm3": 8.31, "volume_Å3_per_atom": 16.01, "magnetic_order": "none", "formation_energy_with_spin_orbit_eV_per_atom": -0.385, "band_gap_with_spin_orbit_eV": 0.0, "states_at_fermi_level_with_spin_orbit_per_eV_per_atom": 0.59, "dimensions_of_bonding": 3, "is_polar": false, "nearest_neighbours_Å": {"Ni–Ni": 2.47, "Ni–Sn": 2.51, "Y–Ni": 2.99}, "neighbours": {"Y": "8 Ni at 2.99 Å and 8 Sn at 3.45 Å", "Ni": "5 Ni at 2.47 to 2.95 Å, 4 Sn (1 at 2.51, 2 at 2.61 and 1 at 2.66 Å) and 2 Y at 2.99 Å", "Sn": "8 Ni (2 at 2.51, 4 at 2.61 and 2 at 2.66 Å), 1 Sn at 3.40 Å and 4 Y at 3.45 Å"}, "shortest_distances_of_other_pairs_Å": {"Y–Y": 3.96}, "lowest_mixture_of_other_formulas": [{"formula": "YNi5Sn", "space_group": "P6_3/mmc", "share_of_atoms": 0.375, "formation_energy_eV_per_atom": -0.329, "structure_is_by_analogy": true}, {"formula": "Ni3Sn2", "space_group": "Pnma", "share_of_atoms": 0.357, "formation_energy_eV_per_atom": -0.215, "structure_is_from": "the Materials Project"}, {"formula": "YNiSn", "space_group": "Pnma", "share_of_atoms": 0.268, "formation_energy_eV_per_atom": -0.708, "structure_is_from": "the Materials Project"}], "energy_above_that_mixture_meV_per_atom": 5}, "notes_on_the_results": {"notes": ["The relaxed crystal is itself among the listed phases, one built by analogy with a form of CeNi₄Sn₂.", "No lower state came from starting with parallel or opposed spins."]}, "run_times": {"relaxation_and_ground_state": ["The learned potential PET-OMat, first guess at the structure, which DFT may not use (14 atoms): 7 s on 4 vCPUs (Intel Xeon).", "r²SCAN single point, 8 runs (14 atoms): from 12 s (192 k-points, light settings) to 37 s (192 k-points, spin-polarised, light settings) on 4 vCPUs (AMD EPYC), summing to 3.7 min.", "r²SCAN single point, 3 runs (14 atoms, 192 k-points, spin-polarised, light settings): 13 to 17 s each on 16 vCPUs (AMD EPYC), summing to 44 s.", "r²SCAN relaxation (14 atoms, 192 k-points, 5 steps): 13 s on 16 vCPUs (AMD EPYC).", "r²SCAN single point with band energies (14 atoms, 192 k-points, bands at 106 k-points): 17 s on 16 vCPUs (AMD EPYC).", "r²SCAN single point with density of states (14 atoms, 5×5×5 k-mesh, 10×10×10 k-mesh for the density of states): 11 s on 16 vCPUs (AMD EPYC).", "r²SCAN+SOC single point with density of states (14 atoms, 5×5×5 k-mesh, 10×10×10 k-mesh for the density of states): 39 s on 16 vCPUs (AMD EPYC).", "Together these used 48 vCPU-minutes."]}}